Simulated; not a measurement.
{"formula": "Li4FeVTe2O12", "space_group": "P1", "property": "relaxed structure and formation energy", "method": {"name": "r²SCAN+U (U = 2.5 eV on Fe and 1 eV on V)", "program": "dft", "known_error": "On oxides and halides with a U in our tests, it missed measured formation enthalpies by 0.03 eV per atom and volumes by 1% on average. Its competing phases and elements may have used any of our builds. Put on one zero, their energies agreed within 0.13 meV per atom in nine of ten, but about one magnetic run in fifty ended in another state."}, "notes": ["A learned potential took the relaxation's first steps, and DFT finished it. No distortion of lower symmetry was looked for, except any that an order of spins or orbitals brings, so the crystal may be unstable against one.", "The values with spin–orbit coupling rest on a further run, with no atom moved and the spins started along c. All the others leave it out.", "The hull is built from a list of measured and predicted phases of these elements, in the same method. Most of those were relaxed by a learned potential and then loosely by DFT, which in a few left the potential's cell as it was.", "The energies of the metals with a U, and of O₂, F₂ and Cl₂, each have a shift that is fitted to measured formation enthalpies.", "A label such as Li1 counts that element's sites, in the structure's order.", "Our list of phases has no other structure of this formula, so none was compared.", "The relaxed crystal is itself among the listed phases, one from the Materials Project.", "In our tests on oxides, the gap in r²SCAN with a U missed measured ones by 0.5 eV on average, and was about as often too wide as too narrow.", "r²SCAN+U can choose the wrong magnetic order, or give one to a crystal that really has none."], "values": {"formation_energy_eV_per_atom": -1.822, "energy_above_hull_meV_per_atom": 47, "band_gap_eV": 1.73, "density_g_per_cm3": 4.92, "volume_Å3_per_atom": 9.83, "magnetic_order": "antiferromagnetic", "kind_of_order_is_decided_in_this_method": true, "net_moment_μB_per_formula_unit": 0.0, "formation_energy_with_spin_orbit_eV_per_atom": -1.815, "band_gap_with_spin_orbit_eV": 1.73, "dimensions_of_bonding": 3, "is_polar": true, "nearest_neighbours_Å": {"V–O": 1.72, "Te–O": 1.86, "Li–O": 1.93, "Fe–O": 1.94}, "neighbours": {"Li1, Li2 and Li4": "6 O at 1.93 to 2.41 Å [LiO₆ octahedron, uneven bonds, angles 69 to 116°]", "Li3": "6 O at 1.96 to 2.13 Å [LiO₆ octahedron, angles 80 to 111°]", "Fe": "6 O at 1.94 to 2.10 Å [FeO₆ octahedron, angles 82 to 100°]", "V": "6 O (3 at 1.72 to 1.79 and 3 at 2.03 to 2.07 Å) [VO₆ octahedron, uneven bonds, angles 80 to 100°]", "Te1": "6 O (5 at 1.88 to 1.91 and 1 at 2.17 Å)", "Te2": "6 O at 1.86 to 2.07 Å [TeO₆ octahedron, uneven bonds, angles 82 to 99°]", "O1, O2 and O9": "1 Te at 1.88 to 1.89 Å, 2 Li at 1.95 to 2.22 Å and 1 V at 2.03 to 2.07 Å", "O3, O6, O7, O8 and O11": "1 Te at 1.86 to 1.91 Å, 2 Li at 1.93 to 2.20 Å and 1 Fe at 1.94 to 2.10 Å", "O4": "1 Te at 1.91 Å, 1 Fe at 1.94 Å and 2 Li at 1.96 and 2.24 Å", "O5 and O12": "1 V at 1.72 to 1.77 Å, 1 Te at 2.07 to 2.17 Å and 2 Li (1 at 2.08 and 1 at 2.33 to 2.41 Å)", "O10": "1 V at 1.79 Å, 1 Te at 2.05 Å and 2 Li at 2.09 and 2.27 Å"}, "shortest_distances_of_other_pairs_Å": {"Li–Fe": 2.74, "Li–V": 2.92, "Li–Li": 3.46}, "lowest_mixture_of_other_formulas": [{"formula": "Li2TeO4", "space_group": "P4_122", "share_of_atoms": 0.525, "formation_energy_eV_per_atom": -1.764, "structure_is_from": "the Materials Project"}, {"formula": "LiVO3", "space_group": "C2/c", "share_of_atoms": 0.25, "formation_energy_eV_per_atom": -2.415, "structure_is_from": "the Materials Project"}, {"formula": "Fe2TeO6", "space_group": "P4_2/mnm", "share_of_atoms": 0.225, "formation_energy_eV_per_atom": -1.507, "structure_is_from": "the Materials Project"}], "energy_above_that_mixture_meV_per_atom": 47}, "structure": {"cell": {"a": 5.028, "b": 5.317, "c": 7.372, "alpha": 94.23, "beta": 90.1, "gamma": 90.23}, "sites": [["Li", "1a", 0, 0, 0], ["Li", "1a", 0.0001, 0.9767, 0.496], ["Li", "1a", 0.4942, 0.4701, 0.011], ["Li", "1a", 0.5028, 0.4959, 0.4818], ["Fe", "1a", 0.4993, 0.0553, 0.211], ["V", "1a", -0.0007, 0.5467, 0.7207], ["Te", "1a", 0.0076, 0.5669, 0.2177], ["Te", "1a", 0.4953, 0.0535, 0.7059], ["O", "1a", 0.13, 0.5908, 0.4607], ["O", "1a", 0.1726, 0.8918, 0.7619], ["O", "1a", 0.1889, 0.2723, 0.1329], ["O", "1a", 0.2982, 0.755, 0.1287], ["O", "1a", 0.3019, 0.3937, 0.7632], ["O", "1a", 0.3739, 0.0987, 0.4675], ["O", "1a", 0.6256, 0.0943, 0.9432], ["O", "1a", 0.6843, 0.3992, 0.2537], ["O", "1a", 0.6968, 0.768, 0.6277], ["O", "1a", 0.8062, 0.279, 0.6371], ["O", "1a", 0.8336, 0.8859, 0.2526], ["O", "1a", 0.8751, 0.5793, 0.9383]], "relaxed_in": "r²SCAN+U (U = 2.5 eV on Fe and 1 eV on V)", "before_relaxation": {"source": "a calculated one from the Alexandria database", "space_group": "P1", "cell": {"a": 5.109, "b": 5.382, "c": 7.466, "alpha": 93.96, "beta": 90.09, "gamma": 90.2}, "sites": [["Li", "1a", 0, 0, 0], ["Li", "1a", 0.0001, 0.9825, 0.494], ["Li", "1a", 0.4954, 0.4725, 0.0091], ["Li", "1a", 0.503, 0.4963, 0.482], ["Fe", "1a", 0.4995, 0.0557, 0.2107], ["V", "1a", 0.0003, 0.5517, 0.7179], ["Te", "1a", 0.0065, 0.5665, 0.2161], ["Te", "1a", 0.4967, 0.0556, 0.7064], ["O", "1a", 0.1272, 0.5895, 0.4614], ["O", "1a", 0.1745, 0.8899, 0.7618], ["O", "1a", 0.1901, 0.2716, 0.1351], ["O", "1a", 0.298, 0.7558, 0.1304], ["O", "1a", 0.3039, 0.3922, 0.7627], ["O", "1a", 0.3757, 0.0978, 0.467], ["O", "1a", 0.6242, 0.0929, 0.9448], ["O", "1a", 0.6844, 0.3978, 0.2533], ["O", "1a", 0.6984, 0.7682, 0.6287], ["O", "1a", 0.8056, 0.2781, 0.6368], ["O", "1a", 0.8334, 0.8859, 0.2522], ["O", "1a", 0.8771, 0.5795, 0.9403]]}}, "notes_on_the_results": {"notes": ["Through its 6 O, each Li shares faces with 0 to 1 Fe, 0 to 1 V and 0 to 1 Te, edges with 0 to 2 Fe, 0 to 2 V and 0 to 3 Te, and corners with 6 Li (Li–O–Li 118 to 127°), 0 to 2 Fe, 0 to 2 V and 0 to 3 Te. Through its 6 O, Fe shares a face with 1 Li, edges with 3 Li, and corners with 3 Li and 6 Te. Through its 6 O, V shares a face with 1 Li, edges with 3 Li, and corners with 3 Li and 6 Te. Through its 6 O, Te1 shares a face with 1 Li, edges with 3 Li, and corners with 3 Li, 4 Fe and 2 V. Through its 6 O, Te2 shares a face with 1 Li, edges with 3 Li, and corners with 3 Li, 2 Fe and 4 V.", "The formation energy is relative to bcc Li, Fe's fitted energy, V's fitted energy, trigonal Te and O₂'s fitted energy.", "Occupations of the d shells' natural orbitals, out of 1 for each spin, with U = 2.5 eV on Fe and 1 eV on V: Fe, majority 1.00 × 3, 0.98 × 2 and minority 0.25, 0.23, 0.11, 0.09 × 2; V, 0.37, 0.36, 0.29, 0.28, 0.26 in both spins.", "Whether the band gap is direct is left open, since the calculated cell, of 40 atoms, is nearly 4 copies of a smaller one, whose bands it folds together."]}, "run_times": {"relaxation_and_ground_state": ["The learned potential PET-OMat, first guess at the structure, which DFT may not use (20 atoms): 10 s on 4 vCPUs (Intel Xeon).", "r²SCAN+U single point, 12 runs (spin-polarised): from 14 s (40 atoms, 16 k-points, light settings) to 93 s (40 atoms, 96 k-points) on 16 vCPUs (Intel Xeon), summing to 5.9 min.", "r²SCAN+U single point, 3 runs (20 atoms, light settings): from 19 s (36 k-points) to 29 s (32 k-points, spin-polarised) on 4 vCPUs (Intel Xeon), summing to 72 s.", "r²SCAN+U relaxation, 2 runs (spin-polarised): 29 s (20 atoms, 60 k-points, 7 steps) and 30 s (40 atoms, 36 k-points, 5 steps) on 16 vCPUs.", "r²SCAN+U single point with band energies, 4 runs (40 atoms, spin-polarised): from 32 s (3×3×3 k-mesh, bands at 15 k-points) to 4.1 min (96 k-points, bands at 126 k-points) on 16 vCPUs, summing to 6.1 min.", "r²SCAN+U+SOC single point with band energies (40 atoms, 3×3×3 k-mesh, bands at 15 k-points): 2.2 min on 16 vCPUs (Intel Xeon).", "Together these used 4.2 vCPU-hours."]}}